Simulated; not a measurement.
{"formula": "ScPt2Au", "space_group": "I-4m2", "property": "electric field gradients and quadrupole couplings", "method": {"name": "r²SCAN", "program": "dft", "known_error": "These runs use's own PAW data, which differ from the ground state's."}, "notes": ["The gradients are for atoms at rest. Vzz is the tensor's principal value of largest size. A coupling is the size of eQVzz/h, for the isotope's tabulated quadrupole moment Q (Stone, IAEA, INDC(NDS)-0833, 2021). A site's number counts its element's sites in the structure's order.", "Spin–orbit coupling is left out, which can move the gradients at and beside Pt and Au. In our tests it moved some heavy elements' by next to nothing, and Bi's in Bi₂Se₃ by over half."], "caution": "Some of these results are doubtful; see the notes after them.", "values": {"sites": {"Sc": {"Vzz_1e21_V_per_m2": -0.86, "asymmetry": 0.0, "isotope": "45Sc", "quadrupole_coupling_size_MHz": 4.59, "highest_NQR_line_MHz": 0.984}, "Pt1": {"Vzz_1e21_V_per_m2": -27.6, "asymmetry": 0.0}, "Pt2": {"Vzz_1e21_V_per_m2": 9.52, "asymmetry": 0.0}, "Au": {"Vzz_1e21_V_per_m2": 14.2, "asymmetry": 0.0, "Vzz_axis": "along c", "isotope": "197Au", "quadrupole_coupling_size_MHz": 188, "highest_NQR_line_MHz": 93.8}}}, "structure": {"cell": {"a": 3.979, "c": 8.338}, "sites": [["Sc", "2a", 0, 0, 0], ["Pt", "2b", 0, 0, 0.5], ["Pt", "2c", 0, 0.5, 0.25], ["Au", "2d", 0, 0.5, 0.75]], "relaxed_in": "r²SCAN", "starting_structure": "a calculated one from the Alexandria database"}, "ground_state": {"method": "r²SCAN", "program": "dft", "energy_above_hull_meV_per_atom": 80, "magnetic_order": "none"}, "notes_on_the_results": {"notes": ["By Löwdin's projections in the DFT code, Au's d orbitals hold 9.61 electrons, and dxy + dx²−y² − (dxz + dyz)/2 − dz² is 0.00, with z along the axis of Vzz. These counts move charge from anions to cations, so they compare only between sites with like neighbours, and to about 0.03 electron. A positive imbalance makes Vzz more positive, but uneven p orbitals, which aren't counted, often outweigh it.", "The gradient at Pt1 and Pt2 is what is left of large parts that cancel.", "The gradient at Au is less sure than the known error says. Those of linear gold(I) were 11 to 38% too small, and those of square-planar gold(III) up to 1.9 mm/s off, most of all where the measured one is near zero.", "At Sc, Pt1 and Pt2, a coarser mesh of k-points may change the gradient by up to a quarter, or by 0.04 × 10²¹ V/m² where it is small.", "We haven't compared a gradient at Pt1 and Pt2 with measurement, so the known error doesn't cover it.", "The remaining notes are on the crystal's structure and ground state.", "Another structure of this formula, one from Alexandria in space group P4/mmm, lies 74 meV per atom below the crystal."]}, "run_times": {"this_property": ["r²SCAN single point with electric field gradients (4 atoms, 16,000 k-points): 2.8 min on 4 vCPUs (Intel Xeon).", "r²SCAN single point with electric field gradients on a coarser k-mesh as a check (4 atoms, 6,615 k-points): 2.1 min on 4 vCPUs (Intel Xeon).", "r²SCAN single point (4 atoms, 3,200 k-points): 16 s on 4 vCPUs (AMD EPYC).", "Together these used 21 vCPU-minutes."]}}